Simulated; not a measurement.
{"material": "amorphous Hf₆₈Ba₁₉Al₁₃ oxynitride with 31% N", "nominal_atomic_percent": {"Al": 5.18, "Ba": 7.57, "Hf": 27.08, "N": 18.65, "O": 41.52}, "how_its_cells_were_made": "The learned potential PET-MAD-S 1.6 cooled 6 melts of about 101 atoms (starting temperature 4400 to 4500 K) at 97 to 99 K/ps, with its pressure corrected to DFT's, to 45% of their starting temperature, and then to 300 K in a few ps. VASP, in r²SCAN+rVV10 without spin, then relaxed each glass's atoms and volume at 0 K. Springs kept the hot anions from pairing. So fast a quench leaves more disorder than a real glass has, and the composition may really crystallise or unmix.", "cell": "Number 4 of 6. One cell's values scatter about the glass's.", "atoms_in_the_cell": {"Al": 5, "Ba": 7, "Hf": 28, "N": 19, "O": 42}, "structure": {"method": "A learned potential's quench, last relaxed in r²SCAN+rVV10 by our DFT code.", "cubic_cell_side_angstrom": 11.251, "positions_angstrom": {"Al": [[2.28, 10.86, 7.77], [6.09, 1.43, 6.97], [5.45, 4.47, 7.25], [8.31, 10.63, 5.84], [10.45, 6.55, 9.56]], "Ba": [[3.14, 2.67, 5.78], [10.68, 1.13, 6.87], [8.3, 2.94, 9.33], [2.84, 7.41, 8.71], [11.08, 5.04, 6.44], [1.0, 3.56, 10.69], [7.64, 7.15, 7.26]], "Hf": [[4.31, 1.63, 9.28], [10.81, 0.36, 0.04], [6.47, 8.93, 3.42], [6.21, 3.49, 2.0], [11.09, 8.58, 6.09], [0.54, 2.79, 3.46], [5.34, 4.83, 10.43], [8.45, 5.63, 0.52], [5.0, 10.07, 6.33], [8.28, 3.56, 4.99], [10.38, 9.34, 8.84], [8.92, 1.19, 2.61], [2.55, 10.36, 10.79], [0.26, 6.58, 2.97], [5.57, 5.36, 4.47], [0.86, 7.91, 0.22], [5.54, 8.09, 0.05], [2.29, 10.51, 4.21], [5.7, 0.7, 3.66], [10.11, 9.46, 3.18], [3.04, 4.88, 2.42], [8.54, 6.54, 3.62], [7.03, 10.66, 9.04], [2.86, 1.26, 1.8], [6.07, 0.55, 0.53], [8.49, 9.16, 0.34], [3.1, 8.17, 2.22], [3.12, 7.01, 5.44]], "N": [[1.98, 1.23, 3.65], [7.37, 7.3, 0.21], [6.46, 9.88, 10.94], [8.29, 8.48, 2.69], [0.59, 9.85, 10.44], [10.33, 7.57, 4.43], [4.2, 5.41, 6.27], [9.52, 10.69, 1.49], [2.97, 8.5, 0.15], [4.9, 1.64, 2.07], [0.3, 8.49, 2.06], [7.21, 4.85, 3.17], [9.47, 9.69, 6.84], [1.99, 6.46, 1.63], [9.85, 5.83, 2.11], [6.35, 1.24, 9.88], [7.02, 4.24, 0.21], [8.93, 10.37, 9.87], [10.34, 7.41, 7.98]], "O": [[4.55, 10.15, 4.17], [4.58, 4.66, 1.13], [3.91, 3.49, 9.91], [0.75, 10.0, 7.61], [5.14, 0.2, 7.88], [8.91, 5.45, 5.3], [6.69, 10.76, 2.4], [5.15, 8.21, 2.02], [7.21, 2.05, 3.84], [0.67, 2.81, 5.46], [0.35, 10.08, 4.7], [6.51, 4.15, 5.86], [6.8, 10.0, 5.19], [10.71, 1.81, 1.72], [7.68, 0.66, 7.03], [1.4, 7.12, 6.38], [9.52, 5.17, 10.11], [4.53, 3.87, 3.6], [3.94, 6.45, 3.59], [2.04, 3.19, 1.8], [1.54, 0.88, 0.28], [6.63, 7.19, 4.57], [0.85, 6.27, 10.11], [2.94, 10.83, 6.14], [10.02, 7.91, 10.7], [7.54, 1.84, 1.27], [4.11, 8.32, 6.45], [4.77, 6.69, 10.12], [4.03, 0.61, 11.08], [2.31, 8.39, 4.09], [2.47, 1.28, 8.34], [5.2, 2.76, 7.66], [6.34, 9.24, 7.78], [3.2, 9.97, 8.96], [10.55, 1.74, 9.9], [6.34, 5.01, 8.62], [5.21, 1.07, 5.54], [2.82, 10.39, 2.12], [9.1, 11.16, 4.29], [9.76, 2.72, 3.85], [1.26, 4.82, 3.77], [9.11, 3.15, 6.72]]}}, "density": {"method": "The volume that VASP's r²SCAN+rVV10 gave after the learned potential's quench.", "known_error": "It was 4% from the measured density (root mean square) in 45 oxide glasses and dense films.", "g_per_cm3": 8.2}, "thermal_conductivity": {"method": "Calculated by the harmonic theory of Allen and Feldman, in r²SCAN+rVV10 without spin, by our plane-wave PAW DFT code. That relaxed the cell's atoms again at its volume, to 0.003 eV/Å, and found its force constants by perturbation theory, at 500 eV and Γ. They were interpolated to 4×4×4 wavevectors, with the long-ranged forces of the Born charges. A mode's diffusivity sums its couplings to the others by the heat flux, and we gave that sum's delta function a Gaussian's standard deviation of 1.1 meV, which is four spacings of the lower half of the modes. The modes have Bose–Einstein statistics, and the structure is frozen at every temperature. Anharmonicity, the long free paths of sound waves, any electrons' heat and a film's interfaces are left out.", "known_error": "It usually reads low, and it failed its check on films. For about 55 bulk oxide glasses at room temperature, it gave a median 0.8 of the measured value, and 0.65 to 1.1 for eight in ten. About a quarter of those were measured as diffusivities, which we multiplied by our own heat capacities. For 19 oxide and nitride films the median was 0.8 too, but that range was 0.5 to 1.6, and it predicted the changes between one laboratory's films no better than assuming none. In–Zn and In–Ga–Zn oxides read 0.45 to 0.75, and no oxide of Hf or Zr could be checked. Other temperatures are nearly unchecked, and the cold values can be much lower still, as Si₃N₄'s was at 100 K.", "at_300_k_w_per_m_k": 0.68, "along_x_y_and_z_at_300_k_w_per_m_k": [0.714, 0.685, 0.643], "by_temperature_w_per_m_k": {"100 K": 0.348, "150 K": 0.468, "200 K": 0.562, "250 K": 0.63, "300 K": 0.68, "400 K": 0.743, "500 K": 0.779, "600 K": 0.8}}, "dielectric_response": {"method": "Perturbation theory in r²SCAN+rVV10 by our DFT code, on a shifted 2×2×2 mesh, with the ions' part from the harmonic modes at Γ. One soft mode can dominate that part in a cell.", "known_error": "These weren't themselves checked against measurements. In 356 oxide cells both constants were a median 2% above those of a method in VASP, whose static constant erred by about 25% against measured oxides. That one was 1.6 to 1.8 times too high for five of nine films with much La or Zr, and only 0.4 to 0.6 of the four highest measured constants, those of Nb₂O₅, SrTa₂O₆, LaLuO₃ and a bismuth borate.", "electronic_dielectric_constant": 4.73, "static_dielectric_constant": 21.5, "mean_born_charges_e": {"Al": 2.8, "Ba": 2.88, "Hf": 4.56, "N": -3.04, "O": -2.48}}, "run_times": ["r²SCAN+rVV10 relaxation, perturbation theory with a field and Allen–Feldman sums in our DFT code (101 atoms): 1,022 s on 16 vCPUs (AMD EPYC)."]}